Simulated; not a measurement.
{"formula": "HfTi3O8", "space_group": "P-1", "property": "band gap's change with temperature", "method": {"name": "the non-adiabatic theory of Allen, Heine and Cardona, with r²SCAN's electrons and harmonic phonons from displaced atoms in a supercell", "program": "VASP 6.6.1, with our DFT code for the Born charges and the electronic permittivity; UPET 0.3.1 for the learned potentials; phonopy 4.13.0 to test the phonons; and our own scripts for the force constants, the longest polar waves and Fröhlich's estimate", "known_error": "In our tests on tetrahedral group IV, III–V and II–VI semiconductors, 12 slopes near 300 K were typically 12% off measurement, mostly too gentle, and 15 zero-point shifts 40% off (most against the values in Miglio et al., arXiv:2011.12765), mostly too large in size, but other crystals may err far more: in LiH the method missed nearly all of the gap's measured fall from 0 to 300 K."}, "notes": ["Each shift, and each change of the cell, is from the static crystal, whose atoms are at rest. A band edge's shift is positive upward in energy. The edges' wave vectors are the ground state's, and a real or warm crystal may order its valleys otherwise. Excitons, spin–orbit coupling and the phonons' anharmonicity are left out.", "The phonons were calculated in one supercell, of 96 atoms and with one wave vector for its electrons, and interpolated to a mesh of 16×16×8, with a correction for longer polar waves.", "A broadening of the levels by 20 meV leaves the polar phonons' part of the slope unsure by about 20%, and usually too steep.", "With Hf, spin–orbit coupling can change an edge and its shift.", "Fröhlich's binding, αħω, is what the field of the polar phonons alone would give a carrier at its band edge, and is only for comparison. Its mass is the square of the mean of √m over directions and over the edge's bands, a polar phonon's energy from the edge.", "A band edge's k is in the reciprocal vectors of the cell that is given.", "The remaining notes are on the crystal's structure and ground state.", "The gap in r²SCAN is typically 20 to 30% too narrow, by our tests."], "caution": "Some of these results are doubtful; see the notes after them.", "structure": {"cell": {"a": 4.891, "b": 5.16, "c": 9.853, "alpha": 91.16, "beta": 90.99, "gamma": 99.23}, "sites": [["Hf", "2i", 0.2148, 0.2923, 0.228], ["Ti", "2i", 0.2172, 0.2761, 0.7245], ["Ti", "2i", 0.2349, 0.7904, 0.5234], ["Ti", "2i", 0.2372, 0.7901, 0.0265], ["O", "2i", 0.0377, 0.0412, 0.3764], ["O", "2i", 0.0461, 0.0427, 0.8702], ["O", "2i", 0.0598, 0.5562, 0.3781], ["O", "2i", 0.0687, 0.5327, 0.881], ["O", "2i", 0.4231, 0.6312, 0.6524], ["O", "2i", 0.4411, 0.1368, 0.5934], ["O", "2i", 0.4409, 0.6567, 0.1605], ["O", "2i", 0.4441, 0.1448, 0.0863]], "relaxed_in": "r²SCAN", "starting_structure": "an ordered model of a disordered alloy, made by putting other elements into a structure from the Materials Project or the Crystallography Open Database and relaxing it with the learned potential PET-OMat"}, "values": {"slope_at_300_K_meV_per_K": null, "zero_point_shift_meV": null, "shift_at_300_K_meV": null, "change_from_0_to_300_K_meV": null, "band_gap_at_300_K_in_r²SCAN_eV": null, "by_vibrations_at_a_fixed_lattice": {"slope_at_300_K_meV_per_K": -0.88, "zero_point_shift_meV": -626, "shift_at_300_K_meV": -786}, "valence_edge_at_a_fixed_lattice": {"at": "Γ", "slope_at_300_K_meV_per_K": 0.68, "zero_point_shift_meV": 330, "shift_at_300_K_meV": 455}, "conduction_edge_at_a_fixed_lattice": {"at": "the zone-boundary point k = (0.5, −0.5, 0)", "slope_at_300_K_meV_per_K": -0.2, "zero_point_shift_meV": -297, "shift_at_300_K_meV": -331}, "frohlich_coupling": {"hole": 2.7, "electron": 5.5}, "frohlich_binding_meV": {"hole": 230, "electron": 469}, "frohlich_mass_m_e": {"hole": 2.9, "electron": 12}, "mean_electronic_permittivity": 6.2, "mean_static_permittivity": 27.6, "mean_polar_phonon_meV": 85, "mean_phonon_meV": 50, "rms_displacement_along_one_axis_pm": {"O": {"0 K": 5.3, "300 K": 7.4}, "Ti": {"0 K": 3.8, "300 K": 6.2}, "Hf": {"0 K": 2.7, "300 K": 5.4}}}, "ground_state": {"method": "r²SCAN", "program": "our DFT code", "energy_above_hull_meV_per_atom": 50, "band_gap_eV": 2.87, "band_gap_with_spin_orbit_eV": 2.87, "magnetic_order": "none"}, "notes_on_the_results": {"notes": ["Relaxed again for the vibrations, in the same cell, the atoms move by up to 0.03 Å.", "The crystal distorts, or has imaginary modes at rest or under a slight strain, in the learned potential PET-OMAD, which relaxes the structure in place of DFT.", "The thermal expansion is left out, since in the learned potential PET-MAD, which relaxes the structure in place of DFT, a deformation that keeps the crystal's symmetry lowers its energy, or costs next to nothing, at rest or under a slight strain.", "Without the expansion there are no totals, and the values at a fixed lattice aren't those of a real crystal.", "Halving that mesh moves the shifts at 0 and 300 K by 5 and 6 meV, and the slope by 0.01 meV/K.", "Another valley lies close to the valence edge, and may shift differently.", "In VASP's runs for the vibrations, the gap between the wave vectors of the ground state's edges is 2.88 eV before any shift."]}, "run_times": {"this_property": ["Our DFT code, r²SCAN single point (24 atoms, 64 k-points): 7 s on 16 vCPUs (AMD EPYC).", "Our DFT code, r²SCAN DFPT permittivity and Born charges with their ground state (24 atoms, 64 k-points, 64-point k-mesh for the density and further k-points of its own for the field's response): 26 s on 16 vCPUs (AMD EPYC).", "The learned potential PET-OMAD, relaxation, and quasi-harmonic phonons in supercells (24-atom unit cell): 4.8 min on 16 vCPUs (AMD EPYC).", "The learned potential PET-MAD, relaxation and elastic constants (24 atoms): 38 s on 16 vCPUs (Intel Xeon).", "Our DFT code, r²SCAN single point with band energies, 5 runs (24 atoms, 40 k-points): from 6 s (bands at 15 k-points) to 8 s (bands at 30 k-points) on 16 vCPUs (AMD EPYC), summing to 34 s.", "Our DFT code, r²SCAN single point with band energies (24 atoms, 40 k-points, bands at 8 k-points): 14 s on 4 vCPUs (AMD EPYC)."]}}